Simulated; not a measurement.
{"formula": "Sr5LaTe6", "space_group": "C2/m", "property": "magnetic ground state among collinear orders", "method": {"name": "r²SCAN+rVV10", "program": "dft", "known_error": "On metals with no moment on V to Ni or in an f shell in our tests, it told rightly whether a magnet has a net moment or is an antiferromagnet in 4 of 7, gave moments to 7 of 18 that have no magnetic order, and made weak magnets' moments several times too large. Its competing phases and elements may have used any of our builds. Put on one zero, their energies agreed within 0.13 meV per atom in nine of ten, but about one magnetic run in fifty ended in another state."}, "notes": ["The values leave out spin–orbit coupling."], "structure": {"cell": {"a": 8.101, "b": 14.026, "c": 8.103, "beta": 109.47}, "sites": [["Sr", "2a", 0, 0, 0], ["Sr", "4g", 0, 0.3319, 0], ["Sr", "4h", 0, 0.1663, 0.5], ["La", "2d", 0, 0.5, 0.5], ["Te", "4i", 0.254, 0, 0.7481], ["Te", "8j", 0.2467, 0.3356, 0.7471]], "relaxed_in": "r²SCAN+rVV10", "starting_structure": "a calculated one from the Alexandria database"}, "values": {"magnetic_order": "none", "kind_of_order_is_decided_in_this_method": true, "net_moment_μB_per_formula_unit": 0.0}, "ground_state": {"method": "r²SCAN+rVV10", "program": "dft", "energy_above_hull_meV_per_atom": 28}, "notes_on_the_results": {"notes": ["No lower state came from starting with parallel spins.", "The ground state's Fermi level lies about 0.6 eV above a gap of about 1.8 eV, with 1 electron between them for every 12 atoms."]}}